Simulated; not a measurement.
{"material": "amorphous Al₇₃Si₂₇ oxide", "nominal_atomic_percent": {"Al": 27.7, "O": 62.05, "Si": 10.25}, "how_its_cells_were_made": "The learned potential PET-MAD-S 1.6 cooled 6 melts of about 101 atoms (starting temperature 3500 to 4100 K) at 77 to 90 K/ps, with its pressure corrected to DFT's, to 45% of their starting temperature, and then to 300 K in a few ps. VASP, in r²SCAN+rVV10 without spin, then relaxed each glass's atoms and volume at 0 K. Springs kept the hot anions from pairing. So fast a quench leaves more disorder than a real glass has, and the composition may really crystallise or unmix.", "cell": "Number 3 of 6. One cell's values scatter about the glass's.", "atoms_in_the_cell": {"Al": 28, "O": 64, "Si": 11}, "structure": {"method": "A learned potential's quench, last relaxed in r²SCAN+rVV10 by our DFT code.", "cubic_cell_side_angstrom": 10.633, "positions_angstrom": {"Al": [[5.47, 3.41, 6.7], [8.17, 8.48, 0.46], [6.77, 5.59, 8.32], [7.69, 0.84, 0.08], [0.75, 5.41, 2.31], [8.86, 6.24, 6.22], [5.9, 8.76, 2.63], [9.55, 3.04, 0.99], [8.09, 8.36, 7.74], [3.49, 4.98, 7.72], [5.85, 7.93, 10.13], [4.7, 7.5, 4.57], [2.65, 8.08, 2.97], [2.69, 2.44, 5.89], [2.76, 3.04, 2.7], [4.06, 1.03, 9.32], [3.93, 10.08, 6.61], [10.36, 9.06, 6.27], [0.77, 7.23, 0.37], [7.96, 2.54, 8.67], [10.38, 2.47, 3.42], [1.49, 4.07, 10.11], [8.96, 0.02, 2.62], [4.13, 0.43, 4.0], [2.51, 7.23, 6.18], [6.89, 4.74, 0.13], [3.16, 5.12, 4.46], [6.59, 0.56, 7.46]], "O": [[7.77, 0.69, 6.04], [9.39, 2.48, 7.41], [4.29, 0.21, 0.22], [2.59, 9.9, 3.26], [5.22, 10.35, 2.71], [7.17, 5.23, 3.12], [8.98, 8.0, 5.96], [8.59, 2.32, 10.35], [6.01, 3.48, 5.03], [4.03, 1.69, 2.59], [4.19, 8.2, 9.82], [10.02, 4.98, 6.42], [0.01, 3.75, 2.28], [0.11, 0.1, 9.64], [7.81, 10.11, 3.8], [3.14, 0.74, 5.52], [1.41, 1.74, 3.22], [2.35, 1.43, 9.3], [3.24, 3.3, 4.44], [9.96, 8.24, 10.58], [7.37, 5.62, 5.62], [2.7, 5.4, 6.16], [2.77, 6.99, 4.36], [1.06, 2.85, 6.24], [1.48, 8.28, 9.67], [7.52, 0.68, 8.96], [0.79, 5.48, 0.42], [8.43, 4.56, 1.1], [6.61, 2.39, 7.48], [5.31, 5.07, 7.49], [6.29, 6.24, 9.92], [2.93, 6.87, 7.98], [2.8, 9.57, 7.94], [1.13, 8.18, 6.11], [4.02, 8.37, 5.96], [8.08, 6.59, 7.82], [5.42, 10.61, 5.25], [6.38, 8.61, 1.01], [9.3, 1.71, 2.22], [9.83, 8.92, 8.08], [0.48, 2.59, 0.03], [9.45, 2.34, 4.82], [3.76, 3.17, 7.09], [10.29, 0.15, 6.11], [5.33, 4.35, 0.8], [6.89, 9.32, 6.81], [4.8, 2.56, 9.69], [3.18, 4.62, 9.49], [8.49, 10.16, 0.98], [0.71, 4.15, 8.54], [1.43, 7.39, 1.95], [1.56, 0.34, 1.05], [8.23, 7.09, 1.51], [7.46, 4.2, 9.14], [4.39, 7.88, 2.8], [2.28, 4.83, 2.93], [4.88, 0.33, 7.88], [9.88, 5.96, 3.09], [7.4, 8.57, 9.42], [4.95, 5.73, 4.48], [6.3, 8.35, 4.36], [10.58, 10.13, 3.04], [6.45, 1.41, 1.15], [2.83, 3.34, 0.87]], "Si": [[8.49, 5.75, 2.32], [1.34, 0.17, 2.65], [6.43, 4.94, 4.54], [4.15, 3.72, 10.56], [0.05, 3.71, 7.15], [9.27, 1.37, 6.06], [5.01, 0.82, 1.51], [6.91, 9.81, 5.15], [0.03, 9.17, 9.42], [2.98, 8.25, 8.81], [1.17, 1.14, 10.33]]}}, "density": {"method": "The volume that VASP's r²SCAN+rVV10 gave after the learned potential's quench.", "known_error": "It was 4% from the measured density (root mean square) in 45 oxide glasses and dense films.", "g_per_cm3": 2.88}, "thermal_conductivity": {"method": "Calculated by the harmonic theory of Allen and Feldman, in r²SCAN+rVV10 without spin, by our plane-wave PAW DFT code. That relaxed the cell's atoms again at its volume, to 0.003 eV/Å, and found its force constants by perturbation theory, at 500 eV and Γ. They were interpolated to 4×4×4 wavevectors, with the long-ranged forces of the Born charges. A mode's diffusivity sums its couplings to the others by the heat flux, and we gave that sum's delta function a Gaussian's standard deviation of 1.5 meV, which is four spacings of the lower half of the modes. The modes have Bose–Einstein statistics, and the structure is frozen at every temperature. Anharmonicity, the long free paths of sound waves, any electrons' heat and a film's interfaces are left out.", "known_error": "It usually reads low, and it failed its check on films. For about 55 bulk oxide glasses at room temperature, it gave a median 0.8 of the measured value, and 0.65 to 1.1 for eight in ten. About a quarter of those were measured as diffusivities, which we multiplied by our own heat capacities. For 19 oxide and nitride films the median was 0.8 too, but that range was 0.5 to 1.6, and it predicted the changes between one laboratory's films no better than assuming none. In–Zn and In–Ga–Zn oxides read 0.45 to 0.75, and no oxide of Hf or Zr could be checked. Other temperatures are nearly unchecked, and the cold values can be much lower still, as Si₃N₄'s was at 100 K.", "at_300_k_w_per_m_k": 1.21, "along_x_y_and_z_at_300_k_w_per_m_k": [1.22, 1.16, 1.26], "by_temperature_w_per_m_k": {"100 K": 0.476, "150 K": 0.739, "200 K": 0.944, "250 K": 1.1, "300 K": 1.21, "400 K": 1.36, "500 K": 1.45, "600 K": 1.5}}, "dielectric_response": {"method": "Perturbation theory in r²SCAN+rVV10 by our DFT code, on a shifted 2×2×2 mesh, with the ions' part from the harmonic modes at Γ. One soft mode can dominate that part in a cell.", "known_error": "These weren't themselves checked against measurements. In 356 oxide cells both constants were a median 2% above those of a method in VASP, whose static constant erred by about 25% against measured oxides. That one was 1.6 to 1.8 times too high for five of nine films with much La or Zr, and only 0.4 to 0.6 of the four highest measured constants, those of Nb₂O₅, SrTa₂O₆, LaLuO₃ and a bismuth borate.", "electronic_dielectric_constant": 2.62, "static_dielectric_constant": 6.95, "mean_born_charges_e": {"Al": 2.75, "O": -1.75, "Si": 3.2}}, "run_times": ["r²SCAN+rVV10 relaxation, perturbation theory with a field and Allen–Feldman sums in our DFT code (103 atoms): 399 s on 16 vCPUs (AMD EPYC)."]}